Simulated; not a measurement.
{"material": "amorphous SiO₂/largely crystalline HfO₂ with an oxide layer of 75% Dy and 25% Sm", "family": "dipole layers between amorphous silica and largely crystalline hafnia", "design": {"dopant": "Dy", "codopant": "Sm", "share": 25}, "added_cations_1e14_per_cm2": {"Dy": 5.44, "Sm": 1.81}, "method": "Learned potentials made this structure. NEP89 quenched the two films, and PET-MAD relaxed them, and then, with every mass set to 25 u, melted the middle of the stack at 5000 K, held it at 3200 K for 4.5 ps, cooled it to 1400 K in 9 ps and then to 100 K, and relaxed it. r²SCAN in our DFT code at 500 eV (PAW, Γ point, dipole correction) then relaxed it for up to 12 steps, towards 0.12 eV/Å. Atoms tagged 0 stayed where the potentials put them, and those tagged 2 moved as one body. The undoped stacks' and crystalline oxides' values were calculated beforehand in our DFT code, with the same PAW files. A threshold shift is the vacuum step of a blank, which is the same stack with a layer of HfO₂, less this stack's. The learned potential is poor for open 4f shells, so it melted Y in place of Dy, and only the DFT relaxation tells the two apart. There Dy is trivalent, with its 4f electrons held in the core, so their levels are left out of the gap. The learned potential is poor for open 4f shells, so it melted Y in place of Sm, and only the DFT relaxation tells the two apart. There Sm is trivalent, with its 4f electrons held in the core, so their levels are left out of the gap.", "check_against_measurements": "This method missed its check: for six elements, differences between mean shifts were 0.32 V off, where 0.25 was allowed and predicting no change gives 0.44. That supports a large change's direction, and not its size. The other quantities are unchecked. Measured with Dy alone, in other stacks: about −0.25 V from a 1 nm cap, of which an unknown share reached the interface (Van Elshocht et al., Journal of Vacuum Science and Technology B 27, 209, 2009). No measured shift was compared for Sm.", "limits": "There is no silicon channel, gate metal or fixed charge, and the layer was put at the interface by hand. The potentials have no explicit long-range electrostatics. PET-MAD's energies favour large dipoles more than r²SCAN's do, so it probably exaggerates differences between layers. The slab's free faces can set its gap. The melt's height is fixed by an assumed volume for each oxide, which the added thickness mostly repeats.", "note": "This is one small glass. Its step scatters from glass to glass by 0.6 to 1.2 V, depending on the layer, so only the mean of many is a prediction. A state's shares are as our DFT code divides it among the atoms, and another division would give other shares.", "caution": "Some of these results are doubtful; see the notes after them.", "zero_of_the_shifts": "The blank only adds HfO₂ to HfO₂, which should shift nothing, yet its vacuum step lies 0.26 ± 0.05 V from that of the stack with no layer, for an unknown cause. So the zero of these shifts is unsure by about that much, and those from the blank were mostly more negative than the measured ones.", "threshold_shift_of_all_cells_V": {"mean": -0.396, "standard_error": 0.062, "cells": 128, "mean_from_the_stack_with_no_layer": -0.131}, "r2SCAN": {"vacuum_step_hafnia_less_silica_eV": -1.121, "slab_gap_eV": 4.197, "highest_filled_state_shares": {"O": 0.95, "Si": 0.0, "Hf": 0.03, "Dy": 0.01, "Sm": 0.0}, "lowest_empty_state_shares": {"O": 0.4, "Si": 0.0, "Hf": 0.59, "Dy": 0.0, "Sm": 0.0}, "threshold_shift_V": -0.775, "largest_force_left_eV_per_angstrom": 0.104, "dopants": {"Dy": {"effective_coordination_number": 5.35, "oxygen_bond_angstrom": 2.249, "share_of_its_oxygens_on_Si": 0.52, "share_of_its_oxygens_on_Hf": 0.44}, "Sm": {"effective_coordination_number": 5.08, "oxygen_bond_angstrom": 2.316, "share_of_its_oxygens_on_Si": 0.3, "share_of_its_oxygens_on_Hf": 0.6}}, "Si_O_Si_bridges": 43, "oxygens_on_one_Si": 10, "O_O_bonds": 0}, "structure_from_the_learned_potentials": {"cell_angstrom": [10.5, 10.5, 29.0], "elements": "O O O O Si Si O Si Si Si Si O O Si O O O O Si O O O Si O O O Si Si O Si Si Si Si O O O O Si O O O Si O Si O O O O Si O O O O O O Si Si O Si O O O O O Si O O O O Si O O Hf O O O O O O O O O O O O O O Hf O Hf O Hf O O Hf O O O O O Hf Hf O Hf O O O O O Hf O Hf Hf Hf O Hf O Hf O Hf O O O O O O Hf Hf Hf O Hf O O O Hf Hf Hf O O O O Hf Hf O Dy Dy O O Dy Dy O O O Sm O O O Dy O O O Dy O Sm", "tags": "11100110101111110100100100100100010101110111101110000011010011101010010111211112112221122211221212112121222222211222121212121112221211212112111211111111111111111111", "positions_angstrom": [[1.484, 3.394, 10.809], [0.278, 6.419, 13.314], [10.024, 1.691, 15.442], [1.158, 9.436, 7.199], [10.282, 9.322, 8.005], [7.699, 7.378, 11.493], [5.097, 0.2, 12.327], [3.871, 9.848, 6.513], [2.021, 3.208, 12.374], [7.702, 5.45, 6.465], [4.054, 0.109, 9.369], [4.598, 6.33, 11.061], [1.388, 6.018, 10.89], [9.341, 5.713, 13.254], [4.934, 7.995, 14.498], [8.837, 2.19, 12.343], [6.388, 6.367, 6.266], [3.466, 2.318, 12.155], [8.786, 3.986, 8.858], [4.925, 8.612, 6.343], [10.252, 4.562, 9.234], [4.45, 1.598, 8.835], [5.206, 7.167, 7.026], [9.836, 10.243, 12.045], [5.641, 7.363, 8.591], [8.546, 9.056, 5.425], [3.926, 6.683, 14.409], [4.771, 2.083, 7.321], [7.656, 3.997, 5.73], [1.226, 4.735, 9.903], [1.164, 9.407, 5.587], [3.706, 4.853, 7.921], [9.131, 0.048, 5.828], [4.969, 4.884, 9.023], [3.899, 6.18, 6.986], [7.961, 3.491, 10.172], [9.299, 10.493, 7.458], [8.146, 3.543, 11.791], [9.078, 7.948, 10.932], [7.056, 6.304, 10.49], [9.624, 7.906, 7.545], [10.316, 9.016, 11.091], [1.114, 2.619, 13.536], [8.5, 0.622, 12.334], [5.406, 9.841, 9.867], [0.422, 7.996, 5.179], [3.077, 0.203, 10.653], [4.95, 5.408, 14.127], [5.537, 6.264, 9.783], [3.931, 3.467, 7.09], [6.352, 2.299, 7.189], [4.395, 0.877, 6.278], [0.125, 0.099, 5.122], [2.744, 9.601, 5.328], [8.073, 6.82, 13.033], [3.513, 0.644, 12.184], [9.46, 7.758, 5.909], [1.088, 8.342, 11.795], [7.792, 2.586, 6.536], [8.871, 6.288, 5.689], [6.82, 3.879, 12.669], [7.466, 0.381, 11.088], [9.042, 4.989, 14.657], [8.246, 1.367, 5.546], [6.126, 10.015, 11.287], [8.867, 2.793, 7.747], [2.638, 4.618, 12.794], [2.251, 5.004, 8.62], [7.91, 5.144, 8.07], [1.53, 6.841, 12.303], [3.472, 9.816, 8.101], [0.082, 9.488, 9.574], [1.787, 2.464, 18.359], [3.125, 6.064, 20.199], [1.391, 9.526, 23.876], [5.609, 6.012, 20.01], [0.456, 7.936, 17.994], [0.746, 5.817, 16.353], [5.773, 4.424, 18.046], [6.634, 6.028, 23.878], [3.063, 9.485, 20.223], [3.034, 7.809, 18.271], [1.706, 7.776, 22.059], [9.449, 9.531, 23.826], [9.445, 6.036, 23.833], [7.097, 2.661, 16.258], [0.379, 2.451, 20.027], [5.486, 0.779, 23.447], [4.236, 4.286, 21.866], [8.078, 6.032, 22.356], [5.565, 9.749, 19.595], [4.384, 7.706, 19.8], [4.236, 0.779, 21.861], [6.962, 4.281, 22.063], [6.998, 6.053, 18.5], [6.961, 0.78, 22.062], [5.552, 2.362, 19.479], [4.192, 6.038, 23.824], [8.36, 6.079, 20.205], [0.27, 3.733, 17.882], [5.49, 4.28, 23.45], [4.307, 0.813, 19.832], [6.96, 7.78, 22.065], [4.352, 4.334, 19.663], [1.709, 0.779, 22.058], [9.488, 0.78, 21.872], [9.448, 2.53, 23.827], [6.635, 9.53, 23.878], [1.706, 4.282, 22.053], [2.824, 9.528, 22.342], [4.193, 9.531, 23.815], [9.662, 0.776, 19.718], [1.721, 9.588, 18.441], [0.243, 0.778, 23.453], [9.487, 4.282, 21.873], [5.486, 7.779, 23.451], [8.894, 8.968, 15.51], [0.244, 4.279, 23.454], [8.357, 7.756, 18.252], [0.241, 7.777, 23.457], [0.314, 9.52, 20.006], [1.39, 6.025, 23.877], [8.294, 9.515, 20.153], [1.391, 2.532, 23.87], [7.326, 6.312, 16.318], [2.885, 4.363, 18.267], [7.125, 2.792, 18.299], [2.826, 6.03, 22.345], [8.076, 9.53, 22.355], [4.193, 2.531, 23.815], [9.792, 4.187, 19.668], [6.635, 2.53, 23.874], [8.054, 0.768, 18.143], [3.105, 0.731, 18.3], [8.078, 2.53, 22.353], [9.767, 7.748, 19.768], [2.825, 2.531, 22.34], [3.102, 2.587, 20.191], [8.321, 2.542, 20.092], [9.488, 7.777, 21.872], [0.398, 5.943, 19.52], [1.807, 6.11, 17.967], [7.073, 9.386, 18.368], [4.235, 7.778, 21.863], [4.19, 8.622, 16.486], [7.02, 8.63, 14.468], [7.735, 0.144, 13.681], [0.486, 0.724, 18.131], [0.448, 3.697, 15.571], [4.677, 4.488, 12.154], [5.707, 7.729, 18.154], [9.257, 4.728, 11.996], [2.843, 7.064, 13.226], [6.828, 4.576, 15.173], [8.315, 4.428, 18.248], [2.658, 0.105, 13.378], [2.234, 9.613, 16.416], [8.254, 0.752, 15.81], [2.05, 2.415, 16.329], [6.358, 9.719, 16.433], [6.643, 8.566, 11.923], [1.477, 0.72, 15.08], [3.339, 6.641, 15.913], [9.504, 7.149, 16.375]]}, "structure_after_r2SCAN": {"cell_angstrom": [10.5, 10.5, 29.0], "elements": "O O O O Si Si O Si Si Si Si O O Si O O O O Si O O O Si O O O Si Si O Si Si Si Si O O O O Si O O O Si O Si O O O O Si O O O O O O Si Si O Si O O O O O Si O O O O Si O O Hf O O O O O O O O O O O O O O Hf O Hf O Hf O O Hf O O O O O Hf Hf O Hf O O O O O Hf O Hf Hf Hf O Hf O Hf O Hf O O O O O O Hf Hf Hf O Hf O O O Hf Hf Hf O O O O Hf Hf O Dy Dy O O Dy Dy O O O Sm O O O Dy O O O Dy O Sm", "tags": "11100110101111110100100100100100010101110111101110000011010011101010010111211112112221122211221212112121222222211222121212121112221211212112111211111111111111111111", "positions_angstrom": [[1.54, 3.395, 10.71], [0.218, 6.484, 13.241], [10.003, 1.86, 15.274], [1.158, 9.436, 7.199], [10.282, 9.322, 8.005], [7.694, 7.393, 11.429], [5.204, 0.3, 12.207], [3.871, 9.848, 6.513], [2.035, 3.155, 12.266], [7.702, 5.45, 6.465], [4.067, 0.104, 9.356], [4.578, 6.354, 11.04], [1.372, 6.015, 10.877], [9.306, 5.723, 13.173], [4.912, 8.131, 14.324], [8.779, 2.198, 12.283], [6.388, 6.367, 6.266], [3.512, 2.336, 12.057], [8.786, 3.986, 8.858], [4.925, 8.612, 6.343], [10.239, 4.577, 9.232], [4.45, 1.598, 8.835], [5.206, 7.167, 7.026], [9.89, 10.299, 11.998], [5.641, 7.363, 8.591], [8.546, 9.056, 5.425], [3.932, 6.812, 14.328], [4.771, 2.083, 7.321], [7.656, 3.997, 5.73], [1.22, 4.748, 9.871], [1.164, 9.407, 5.587], [3.706, 4.853, 7.921], [9.131, 0.048, 5.828], [4.962, 4.885, 9.025], [3.899, 6.18, 6.986], [7.924, 3.489, 10.137], [9.299, 10.493, 7.458], [8.101, 3.556, 11.749], [9.088, 7.974, 10.91], [7.055, 6.293, 10.455], [9.624, 7.906, 7.545], [10.32, 9.049, 11.061], [1.066, 2.477, 13.304], [8.504, 0.622, 12.206], [5.431, 9.831, 9.794], [0.422, 7.996, 5.179], [3.104, 0.175, 10.647], [4.893, 5.517, 14.029], [5.529, 6.266, 9.773], [3.931, 3.467, 7.09], [6.352, 2.299, 7.189], [4.395, 0.877, 6.278], [0.125, 0.099, 5.122], [2.744, 9.601, 5.328], [8.044, 6.809, 12.958], [3.604, 0.668, 12.139], [9.46, 7.758, 5.909], [1.105, 8.382, 11.74], [7.792, 2.586, 6.536], [8.871, 6.288, 5.689], [6.78, 3.928, 12.607], [7.556, 0.332, 10.908], [9.07, 5.031, 14.595], [8.246, 1.367, 5.546], [6.186, 10.03, 11.189], [8.867, 2.793, 7.747], [2.578, 4.547, 12.838], [2.251, 5.004, 8.62], [7.91, 5.144, 8.07], [1.492, 6.885, 12.253], [3.472, 9.816, 8.101], [0.098, 9.518, 9.556], [1.857, 2.594, 18.038], [3.21, 6.238, 19.833], [1.461, 9.691, 23.556], [5.695, 6.137, 19.704], [0.618, 8.041, 17.735], [0.96, 5.874, 16.077], [5.872, 4.634, 17.639], [6.703, 6.193, 23.559], [3.141, 9.689, 19.938], [3.185, 8.071, 18.016], [1.775, 7.941, 21.74], [9.518, 9.696, 23.507], [9.515, 6.2, 23.514], [7.049, 2.674, 16.051], [0.458, 2.606, 19.741], [5.556, 0.944, 23.128], [4.306, 4.451, 21.546], [8.148, 6.197, 22.037], [5.65, 9.936, 19.294], [4.502, 7.885, 19.509], [4.305, 0.944, 21.542], [7.031, 4.446, 21.744], [7.089, 6.24, 18.227], [7.03, 0.945, 21.743], [5.602, 2.582, 19.156], [4.261, 6.203, 23.505], [8.44, 6.224, 19.893], [0.296, 3.785, 17.553], [5.559, 4.445, 23.131], [4.385, 0.986, 19.517], [7.029, 7.945, 21.746], [4.424, 4.485, 19.326], [1.778, 0.944, 21.739], [9.558, 0.945, 21.553], [9.517, 2.695, 23.508], [6.704, 9.695, 23.559], [1.776, 4.447, 21.734], [2.893, 9.693, 22.023], [4.262, 9.696, 23.496], [9.742, 0.934, 19.418], [1.798, 9.74, 18.196], [0.313, 0.943, 23.134], [9.557, 4.447, 21.554], [5.555, 7.944, 23.132], [9.032, 9.176, 15.301], [0.314, 4.444, 23.135], [8.484, 7.903, 17.976], [0.311, 7.942, 23.138], [0.371, 9.658, 19.716], [1.46, 6.19, 23.558], [8.363, 9.676, 19.868], [1.46, 2.697, 23.551], [7.35, 6.68, 15.956], [2.977, 4.487, 17.932], [7.21, 2.936, 18.023], [2.896, 6.195, 22.026], [8.146, 9.695, 22.036], [4.263, 2.696, 23.496], [9.883, 4.332, 19.324], [6.704, 2.695, 23.555], [8.146, 0.914, 17.876], [3.226, 0.851, 17.957], [8.148, 2.695, 22.034], [9.89, 7.847, 19.473], [2.895, 2.696, 22.021], [3.169, 2.736, 19.866], [8.396, 2.713, 19.777], [9.558, 7.942, 21.553], [0.487, 6.052, 19.19], [2.033, 6.32, 17.627], [7.191, 9.536, 18.118], [4.305, 7.943, 21.544], [4.252, 8.952, 16.247], [7.077, 8.584, 14.423], [7.693, 0.114, 13.495], [0.577, 0.865, 17.855], [0.543, 3.783, 15.278], [4.628, 4.514, 12.129], [5.834, 7.903, 17.909], [9.253, 4.71, 11.945], [2.784, 7.068, 13.194], [6.758, 4.693, 15.129], [8.378, 4.607, 17.873], [2.821, 0.13, 13.38], [2.221, 9.698, 16.17], [8.241, 0.87, 15.532], [2.109, 2.47, 16.028], [6.417, 9.859, 16.195], [6.64, 8.571, 11.837], [1.38, 0.754, 14.888], [3.432, 6.819, 15.867], [9.679, 7.254, 16.06]]}, "notes_on_the_results": {"known_limit": "Where our DFT code holds a lanthanide's 4f shell in the core, it uses pslibrary's PAW files with an added f projector. That projector was set by agreement with VASP, so a repeat in VASP isn't wholly independent. "}, "run_times": ["melt and quench of 2 cells with the learned potential PET-MAD, 64 runs (164 atoms): 2,102 to 5,793 s each on 4 vCPUs (AMD EPYC, Intel Xeon).", "r²SCAN relaxation in our DFT code, 128 runs (164 atoms): 162 to 1,256 s each on 16 vCPUs (AMD EPYC, Intel Xeon).", "HSE06 single point in our DFT code, 4 runs (164 atoms): 432 to 1,277 s each on 16 vCPUs (AMD EPYC, Intel Xeon)."]}